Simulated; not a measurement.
{"formula": "AmNbO4", "space_group": "P2/c", "property": "relaxed structure and formation energy", "method": {"name": "r²SCAN", "program": "dft", "known_error": "On compounds of Pa to Cm in our tests, with or without rVV10, it missed over 50 measured formation enthalpies by 0.07 to 0.08 eV per atom and 147 volumes by 2.2% on average."}, "notes": ["DFT took every step of the relaxation. No distortion of lower symmetry was looked for, except any that an order of spins or orbitals brings, so the crystal may be unstable against one.", "The values with spin–orbit coupling rest on a further run, with no atom moved and the spins started along c. All the others leave it out. With Pa to Cm we haven't tested the coupling's effect on the formation energy against measurement, and it can differ much between functionals and between programs.", "The hull is built from a list of measured and predicted phases of these elements, in the same method. Most of those were relaxed by a learned potential and then loosely by DFT, which in a few left the potential's cell as it was.", "In our tests the cohesive energies of 22 transition metals missed by 0.4 eV per atom on average, and a compound carries its elements' errors in proportion.", "In our tests the cohesive energies of Th to Cm missed by up to 1 eV per atom.", "The density takes Am's mass number as 243.", "A label such as O1 counts that element's sites, in the structure's order.", "The formation energy is relative to distorted double hcp Am (antiferromagnetic in r²SCAN, unlike the real metal), bcc Nb and O₂ molecules.", "Nearly all the compounds of Am from which the hull is built are copies of like elements' compounds, so a missing competing phase is likelier than usual.", "A partly filled 5f shell has several states in r²SCAN, and a calculation can end in one that is up to 0.1 eV per atom above the lowest, with another gap and another ranking of the magnetic orders. In our tests against measurement, r²SCAN bound trivalent americium too weakly, by about 0.8 eV for each Am atom, and tetravalent by 0.4. So it can make americium divalent where it really isn't.", "The moments on americium are the spins alone, without the orbital moment. In trivalent americium, the usual kind, the orbital moment cancels the spin, so americium may really have no moment.", "Americium has no stable isotope, so this crystal is radioactive.", "Its two gaps alone don't show whether spin–orbit coupling has inverted the bands.", "With spin–orbit coupling a gap in r²SCAN is usually too narrow, unless the bands are inverted, so it needn't be nearer the real one than the gap without.", "r²SCAN can choose the wrong magnetic order, or give one to a crystal that really has none."], "values": {"formation_energy_eV_per_atom": -3.177, "energy_above_hull_meV_per_atom": 6, "cohesive_energy_eV_per_atom": 6.52, "band_gap_eV": 0.78, "gap_is_direct": false, "least_direct_gap_eV": 0.8, "density_g_per_cm3": 8.52, "volume_Å3_per_atom": 13.0, "magnetic_order": "antiferromagnetic", "kind_of_order_is_decided_in_this_method": true, "net_moment_μB_per_formula_unit": 0.0, "formation_energy_with_spin_orbit_eV_per_atom": -3.199, "band_gap_with_spin_orbit_eV": 0.44, "dimensions_of_bonding": 3, "is_polar": false, "nearest_neighbours_Å": {"Nb–O": 1.86, "Am–O": 2.39}, "neighbours": {"Am": "8 O at 2.39 to 2.51 Å", "Nb": "6 O (2 at 1.86, 2 at 1.98 and 2 at 2.29 Å)", "O1": "1 Nb at 1.86 Å and 2 Am at 2.39 and 2.44 Å", "O2": "2 Nb at 1.98 and 2.29 Å and 2 Am at 2.40 and 2.51 Å"}, "shortest_distances_of_other_pairs_Å": {"Nb–Nb": 3.49, "Am–Nb": 3.58, "Am–Am": 3.8}, "lowest_mixture_of_other_formulas": [{"formula": "AmNb3O9", "space_group": "P2_1/m", "share_of_atoms": 0.542, "formation_energy_eV_per_atom": -3.014, "structure_is_by_analogy": true}, {"formula": "Am3NbO7", "space_group": "Cmcm", "share_of_atoms": 0.458, "formation_energy_eV_per_atom": -3.226, "structure_is_by_analogy": true}], "energy_above_that_mixture_meV_per_atom": -65}, "structure": {"cell": {"a": 5.225, "b": 5.543, "c": 5.412, "beta": 95.73}, "sites": [["Am", "2e", 0, 0.2412, 0.25], ["Nb", "2f", 0.5, 0.6983, 0.25], ["O", "4g", 0.2609, 0.0841, 0.6019], ["O", "4g", 0.2698, 0.4419, 0.981]], "relaxed_in": "r²SCAN", "before_relaxation": {"source": "a guess, made by putting other elements into another crystal's structure, with its cell estimated from like compounds, by learned potentials and a fit to DFT's volumes", "space_group": "P2/c", "cell": {"a": 5.245, "b": 5.612, "c": 5.433, "beta": 96.15}, "sites": [["Am", "2e", 0, 0.2408, 0.25], ["Nb", "2f", 0.5, 0.6939, 0.25], ["O", "4g", 0.2561, 0.0894, 0.6064], ["O", "4g", 0.2703, 0.4397, 0.9833]]}}, "notes_on_the_results": {"notes": ["Through its 8 O, Am shares edges with 4 Am and 4 Nb, and corners with 4 Nb. Through its 6 O, Nb shares edges with 4 Am and 2 Nb, and corners with 4 Am.", "The crystal lies 6 meV per atom above another structure of this formula, one built by analogy with a form of NdNbO₄, in space group C2/c. That structure has a formation energy of −3.183 eV per atom and 13.1 Å³ per atom, and is listed with 12 atoms in its primitive cell. On its own mesh of k-points, that structure's gap is 0.9 eV in r²SCAN (a full calculation may find another magnetic order, and a gap that differs by about 1 eV).", "The relaxed crystal is itself among the listed phases, one built by analogy with a form of NdTaO₄.", "The band gap is indirect, from the zone-boundary point k = (0.5, 0, −0.5) to the zone-boundary point k = (0, 0.5, 0.5). The least direct gap lies at the zone-boundary point k = (0, 0.5, 0.5). r²SCAN puts the filled 5f levels of americium too high and the empty ones too low, so the real gap may be much wider than r²SCAN's, as it was by 1.5 to 2 eV in our tests of three dioxides. Here k is in the reciprocal axes of the conventional cell."]}, "run_times": {"relaxation_and_ground_state": ["r²SCAN single point, 6 runs (12 atoms, spin-polarised): from 37 s (60 k-points) to 95 s (126 k-points, light settings) on 4 vCPUs (Intel Xeon), summing to 5.7 min.", "r²SCAN single point, 13 runs (spin-polarised): from 17 s (24 atoms, 64 k-points, light settings) to 70 s (12 atoms, 240 k-points) on 16 vCPUs (Intel Xeon), summing to 7.3 min.", "r²SCAN relaxation (12 atoms, 126 k-points, spin-polarised, 10 steps): 88 s on 16 vCPUs (Intel Xeon).", "r²SCAN single point with band energies, 2 runs (12 atoms, 240 k-points, spin-polarised): 42 s (bands at 233 k-points) and 54 s (bands at 34 k-points) on 16 vCPUs.", "r²SCAN single point with band energies (12 atoms, 90 k-points, bands at 13 k-points, spin-polarised): 98 s on 4 vCPUs (Intel Xeon).", "r²SCAN+SOC single point with band energies, 2 runs (12 atoms, 90 k-points): 3.6 min (bands at 13 k-points) and 14 min (with a search for the band edges over many further k-points) on 16 vCPUs (Intel Xeon).", "Together these used 7.8 vCPU-hours."]}}